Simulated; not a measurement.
{"formula": "SiC", "space_group": "P6_3mc", "property": "point defect", "of": {"defect": "Si on C's site", "site": ["C", "2a", 0, 0, 0.1874]}, "method": {"name": "DD-RSH-CAM supercell at one k-point, with the atoms relaxed from where r²SCAN left them after a search in PBEsol, and corrected for its size, with r²SCAN's changes of energy in a larger supercell of 184 atoms", "program": "VASP 6.6.1, with our DFT code for the band gap and the permittivities, and pydefect 0.10.1 for the correction", "known_error": "This sort of defect wasn't checked systematically, but donors' levels deeper than 0.1 eV were 0.4 eV from measured ones on average, and anion vacancies' 0.2 eV; those tests had no larger supercell and no relaxation in the hybrid."}, "notes": ["An electron that might trap itself beside it wasn't sought. Only the nearest neighbours are listed, so longer bonds may be left out. An element's sites are numbered in the order in which the structure lists them.", "The remaining notes are on the crystal's structure and ground state.", "A crystal with this formula and space group has been made, but this one began from another, predicted structure, and needn't have the same arrangement of atoms.", "The gap in r²SCAN is typically 20 to 30% too narrow, by our tests."], "caution": "Some of these results are doubtful; see the notes after them.", "values": {"host_band_gap_eV": 3.36, "stable_charges": [1, 0], "further_charges_may_be_stable": true, "transition_levels": [{"charges": "+1/0", "above_valence_band_eV": 0.49, "below_conduction_band_eV": 2.87}], "capture_of_a_carrier": {"charge_before": 1, "captures": "electron", "zero_phonon_line_eV": 2.87, "relaxation_energy_eV": 0.37, "mean_phonon_energy_meV": 87, "huang_rhys_factor": 4.2, "classical_barrier_to_nonradiative_capture_eV": 4.29, "emission_peak_if_radiative_eV": 2.5, "emission_width_at_300_K_eV": 0.43}}, "structure": {"cell": {"a": 3.078, "c": 10.076}, "sites": [["Si", "2a", 0, 0, 0], ["Si", "2b", "1/3", "2/3", 0.2501], ["C", "2a", 0, 0, 0.1874], ["C", "2b", "1/3", "2/3", 0.4381]], "relaxed_in": "r²SCAN", "starting_structure": "a calculated one from the Alexandria database"}, "ground_state": {"method": "r²SCAN", "program": "our DFT code", "energy_above_hull_meV_per_atom": 0, "magnetic_order": "none"}, "notes_on_the_results": {"notes": ["Charges from +4 to −2 were calculated, in a supercell of 96 atoms whose images lie 10.1 Å apart. There, at one mean-value k-point, away from Γ, VASP relaxed 46 defect structures with PBEsol, and then, with r²SCAN, the best at each charge that the defect held. A relaxation stops, often at its first step in the second functional, once it is predicted to gain under 4 meV more in the first or 8 meV in the second, and that gain is counted. One that runs out of steps may have up to 50 meV left. The size correction (after Kumagai and Oba) uses a static permittivity of 9.8 to 10.4 by axis. Each of two sites of C had its own search through the charges. The numbers here are for the site C1, on which the defect costs least in r²SCAN, to within 0.1 eV, in mid-gap.", "VASP then relaxed the perfect cell and six of the defect's structures in DD-RSH-CAM, on the same lattice. The perfect cell's atoms hardly moved. The valence-band top is the perfect cell's highest level, moved by r²SCAN's step from its k-point to the true top, and the gap of 3.4 eV is DD-RSH-CAM's by our DFT code. DD-RSH-CAM's share of exact exchange falls from 100% at short range to 15% at long range, which is the inverse of the crystal's electronic permittivity, and is half way between at 0.3 Å.", "A charge of +2 isn't counted, since its last carriers may belong to the host, and stay near the defect only in so small a cell. But it may be a real state of the defect.", "With r²SCAN, VASP also relaxed the states that are stable or nearly so in a larger supercell, of 184 atoms whose images lie 13.0 Å apart, and corrected them likewise. That changed their energies by +0.01 eV at +1 and −0.05 eV at 0. DD-RSH-CAM wasn't run in that cell, and its energies at those charges are given the same changes.", "As the Fermi level rises through the gap, the defect's charge seems to go from +2 to +1, then 0. (+2/+1) isn't settled, and came out 0.00 eV above the valence-band top and 3.36 eV below the conduction-band bottom. (+1/0) lies 0.49 eV above the valence-band top and 2.87 eV below the conduction-band bottom. No negative state was found to be stable in the gap.", "Counting from the valence-band top, the study from r²SCAN's energies, in HSE06's gap of 3.1 eV, has (+1/0) at 0.56 eV. That puts (+1/0) 2.58 eV below HSE06's conduction-band bottom.", "At a charge of 0, it has 4 Si at 2.15 Å, where C had 4 Si at 1.89 Å. At a charge of +1, with one unpaired electron and 41% of the atoms' spin on one Si and two C, it has 4 Si at 2.15 to 2.22 Å, where C had 4 Si at 1.89 Å. At a charge of +2, it has 4 Si at 2.15 to 2.29 Å, where C had 4 Si at 1.89 Å.", "The defect's own relaxation in DD-RSH-CAM gained 0.28 eV at +4, 0.03 eV at +3, 0.05 eV at +2, 0.01 eV at +1 and 0.01 eV at 0.", "At a charge of +1 the defect can capture an electron from the conduction-band bottom, which frees 2.87 eV. The atoms then move, by 0.7 amu^½ Å in mass-weighted distance, and give 0.37 eV to phonons, so the emission peaks at 2.50 eV. Of that relaxation, 0.09 eV is the correction for the cell's size, mostly for the ions' polarisation beyond it. The motion and its forces are only those within the cell. By the forces that set off that motion, the phonons' mean energy is 87 meV, and so the Huang–Rhys factor is 4.2. That makes the band 0.42 eV wide at half its height in the cold, and 0.43 eV at 300 K. The two states' parabolas cross 4.3 eV up, which is the classical barrier to capture without light. Any error in DD-RSH-CAM's gap passes into these energies. Stiff modes rule the phonons' mean energy, so the Huang–Rhys factor is a lower bound. This hybrid's light wasn't checked against measurement.", "That near the valence-band top, and at so high a charge, (+2/+1) may not lie in the gap at all, given the error of the correction for the cell's size.", "The levels on the other site are only for information, and are from r²SCAN's energies in the first supercell, counted from HSE06's valence-band top. On C2 it costs 0.03 eV more in mid-gap, and has (+1/0) at 0.62 eV.", "The remaining notes are on the crystal's structure and ground state.", "Another structure of this formula is level with the crystal within the error of its estimate. The estimate rests on a stored DFT result in VASP's r²SCAN, shifted by a fit to the scale of our DFT code's r²SCAN. Only the shift depends on a structure that a learned potential relaxed."]}, "run_times": {"this_property": ["Our DFT code, r²SCAN DFPT permittivity and Born charges with their ground state (8 atoms, 192 k-points, 192-point k-mesh for the density and further k-points of its own for the field's response): 10 s on 4 vCPUs (AMD EPYC).", "Our DFT code, RPA@r²SCAN dielectric matrix at one q-point with its ground state (8 atoms, 9 k-points, 742 empty bands, 150 eV screening cutoff): 9 s on 4 vCPUs (AMD EPYC).", "Our DFT code, DD-RSH-CAM single point (8 atoms, 192 k-points): 10 s on 16 vCPUs (AMD EPYC).", "Our DFT code, DD-RSH-CAM's screened stand-in single point with band energies (8 atoms, 192 k-points, bands at 2 k-points): 21 s on 16 vCPUs (AMD EPYC).", "Our DFT code, r²SCAN single point (8 atoms, 192 k-points): 10 s on 4 vCPUs (Intel Xeon).", "Our DFT code, HSE06 single point with band energies (8 atoms, 192 k-points, bands at 2 k-points): 10 s on 16 vCPUs (Intel Xeon).", "Our DFT code, r²SCAN single point with band energies (8 atoms, 300 k-points, bands at 4 k-points): 7 s on 4 vCPUs (Intel Xeon).", "Our DFT code, r²SCAN DFPT Γ-point phonons, permittivity and Born charges with their ground state (8 atoms, 192 k-points, 192-point k-mesh for the density and further k-points of its own for the field's response): 13 s on 16 vCPUs (Intel Xeon).", "pydefect, finite-size charge corrections, 64 runs: 2 to 6 s each on 4 vCPUs, summing to 2.9 min.", "Its runs, timed or not, include those on the perfect crystal, and the semilocal search for the defect's structures."]}}